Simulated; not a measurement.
{"formula": "Sr2CuGe2O7", "space_group": "P-42_1m", "property": "a calculation that gave no result", "of": {"calculation": "magnetocrystalline anisotropy", "settings": {"functional": "r2SCAN", "self-consistent": false}}, "method": {"name": "magnetocrystalline anisotropy, for the crystal as relaxed in r²SCAN", "program": "dft"}, "notes": ["The remaining notes are on the crystal's structure and ground state.", "r²SCAN can choose the wrong magnetic order, or give one to a crystal that really has none."], "caution": "The crystal's structure or ground state is in some doubt; see the notes after the results.", "structure": {"cell": {"a": 8.295, "c": 5.209}, "sites": [["Sr", "4e", 0.1652, 0.6652, 0.4906], ["Cu", "2a", 0, 0, 0], ["Ge", "4e", 0.3595, 0.8595, 0.033], ["O", "2c", 0, 0.5, 0.8281], ["O", "4e", 0.3656, 0.8656, 0.7025], ["O", "8f", 0.0852, 0.1809, 0.8131]], "relaxed_in": "r²SCAN", "starting_structure": "a calculated one from the Materials Project"}, "ground_state": {"method": "r²SCAN", "program": "dft", "energy_above_hull_meV_per_atom": 49, "magnetic_order": "antiferromagnetic"}, "notes_on_the_results": {"notes": ["The anisotropy is not settled, since the spins' response to spin–orbit coupling could not be solved in second variation. Self-consistent runs, which don't need that response, weren't made.", "The remaining notes are on the crystal's structure and ground state.", "Without a U, the gap in r²SCAN of a compound with moments on an open d shell can be several times too narrow."]}, "run_times": {"this_calculation": ["r²SCAN single point with force-theorem magnetic anisotropy, stopped by an error (24 atoms, 45 k-points, spin-polarised): 65 s on 16 vCPUs (AMD EPYC).", "r²SCAN single point (24 atoms, 45 k-points, spin-polarised): 93 s on 4 vCPUs (AMD EPYC).", "pymatgen, Ewald sums of magnetic dipoles: 1 s on 4 vCPUs (AMD EPYC).", "Together these used 24 vCPU-minutes."]}}